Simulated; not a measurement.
{"formula": "RaSr2F6", "space_group": "I4/mmm", "property": "band gap", "method": {"name": "HSE06, without phonons or spin–orbit coupling, but for the values that name the coupling", "program": "dft"}, "notes": ["The change that spin–orbit coupling makes to the gap is from HSE06 made self-consistent with it.", "Coordinates of k are in the reciprocal axes of the conventional cell.", "The remaining notes are on the crystal's structure and ground state.", "Nearly all the compounds of Ra from which the hull is built are copies of like elements' compounds, so a missing competing phase is likelier than usual."], "structure": {"cell": {"a": 4.207, "c": 18.224}, "sites": [["Ra", "2a", 0, 0, 0], ["Sr", "4e", 0, 0, 0.3277], ["F", "4d", 0, 0.5, 0.25], ["F", "8g", 0, 0.5, 0.0938]], "relaxed_in": "r²SCAN", "starting_structure": "a guess, made by putting other elements into another crystal's structure, with its cell estimated from like compounds, by learned potentials and a fit to DFT's volumes"}, "values": {"band_gap_eV": 7.98, "gap_type": "indirect", "valence_top_at": "zone-boundary point k = (0.5, 0, 0.5)", "conduction_bottom_at": "Γ", "least_direct_gap_eV": 8.24, "least_direct_gap_at": "Γ", "band_gap_with_spin_orbit_eV": 7.77, "least_direct_gap_with_spin_orbit_eV": 8.05}, "ground_state": {"method": "r²SCAN", "program": "dft", "energy_above_hull_meV_per_atom": 28, "band_gap_eV": 6.64, "band_gap_with_spin_orbit_eV": 6.49, "magnetic_order": "none"}, "notes_on_the_results": {"on_the_method": {"known_error": "In our tests on 19 halides to which it gave over 6 eV, HSE06 was 2 eV narrower than the measured gap on average."}}, "run_times": {"this_property": ["HSE06 single point with band energies, 2 runs (9 atoms): 9 s (49 k-points, bands at 5 k-points) and 9 s (25 k-points, bands at 1 k-point) on 16 vCPUs.", "HSE06+SOC single point with band energies (9 atoms, 25 k-points, bands at 1 k-point): 1.9 min on 32 vCPUs (Intel Xeon).", "Together these used 67 vCPU-minutes."]}}